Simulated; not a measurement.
{"formula": "RhAl", "space_group": "Pm-3m", "property": "relaxed structure and ground state", "method": {"name": "rev-vdW-DF2", "program": "VASP 6.6.1", "in_general": "The crystal is relaxed with density functional theory in VASP, a plane-wave PAW code, using rev-vdW-DF2, a nonlocal van der Waals functional, with spin. DFT starts from a learned potential's guess (PET-MAD or PET-OMat) where that lies near the starting structure, and from the starting structure too where the guess goes far. A few collinear magnetic orders are tried wherever a moment survives, and the relaxation keeps the starting symmetry unless such an order lowers it. All this is at 0 K, for perfectly ordered crystals, without zero-point energy, spin–orbit coupling or a Hubbard U. VASP gives the energies, forces and stresses, and our own optimiser moves the atoms and the cell, with the stress corrected for the finite cutoff."}, "values": {"volume_Å3_per_atom": 13.34, "density_g_per_cm3": 8.08, "formation_energy_eV_per_atom": -1.076, "band_gap_eV": 0.0, "magnetic_order": "none"}, "structure": {"cell": {"a": 2.988}, "sites": [["Rh", "1a", 0, 0, 0], ["Al", "1b", 0.5, 0.5, 0.5]], "relaxed_in": "rev-vdW-DF2", "starting_structure": "a calculated one from the Materials Project", "before_relaxation": {"space_group": "Pm-3m", "cell": {"a": 2.977}, "sites": [["Rh", "1a", 0, 0, 0], ["Al", "1b", 0.5, 0.5, 0.5]]}}, "notes_on_the_results": {"notes": ["Relaxed RhAl: space group Pm-3m, 2 atoms in the primitive cell, 13.34 Å³ per atom, 8.08 g/cm³", "Neighbours: Rh has 8 Al at 2.59 Å and 6 Rh at 2.99 Å. Al has 8 Rh at 2.59 Å and 6 Al at 2.99 Å.", "Formation energy: −1.076 eV per atom, from fcc Rh (space group Fm-3m) and fcc Al (space group Fm-3m).", "Magnetism: no moments. No lower state came from starting with parallel spins.", "Band gap (rev-vdW-DF2): none, so it is a metal. The density of states at the Fermi level, averaged over about 0.1 eV, is 0.24 per eV per atom."]}, "run_times": {"this_calculation": ["VASP, rev-vdW-DF2 single point, 3 runs (2 atoms, light settings): from 13 s (1,458 k-points, spin-polarised) to 16 s (1,458 k-points) on 16 vCPUs, summing to 43 s.", "The learned potential PET-OMat, finite-difference Hessian to precondition DFT's relaxation, 2 runs (2 atoms): 8 to 9 s each on 4 vCPUs (AMD EPYC).", "VASP, rev-vdW-DF2 relaxation, 2 runs (2 atoms, 3 steps): 38 s (13×13×13 k-mesh) and 62 s (4,394 k-points) on 16 vCPUs (AMD EPYC).", "VASP, rev-vdW-DF2 single point with band energies (2 atoms, 1,458 k-points, bands at 146 k-points): 16 s on 16 vCPUs (Intel Xeon).", "Together these used 44 vCPU-minutes."]}}